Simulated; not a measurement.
{"formula": "Zr7Co2Pd2", "space_group": "Imm2", "property": "relaxed structure and formation energy", "method": {"name": "r²SCAN", "program": "dft", "known_error": "On alloys and other crystals with few anions or none in our tests, it missed measured formation enthalpies by 0.05 eV per atom and volumes by 1.5% on average. Its competing phases and elements may have used any of our builds. Put on one zero, their energies agreed within 0.13 meV per atom in nine of ten, but about one magnetic run in fifty ended in another state."}, "notes": ["A learned potential took the relaxation's first steps, and DFT finished it. No distortion of lower symmetry was looked for, except any that an order of spins or orbitals brings, so the crystal may be unstable against one.", "The hull is built from a list of measured and predicted phases of these elements, in the same method. Most of those were relaxed by a learned potential and then loosely by DFT, which in a few left the potential's cell as it was.", "In our tests the cohesive energies of 22 transition metals missed by 0.4 eV per atom on average, and a compound carries its elements' errors in proportion.", "The states at the Fermi level are averaged over about 0.1 eV.", "A label such as Zr1 counts that element's sites, in the structure's order.", "The formation energy is relative to ω-Zr (lower in r²SCAN than its usual form), ferromagnetic fcc Co (lower in r²SCAN than its usual form) and fcc Pd (ferromagnetic in r²SCAN, unlike the real metal; the moments lower that metal by about 10 meV per Pd atom).", "Our list of phases has no other structure of this formula, so none was compared.", "r²SCAN puts the magnetic metals Cr, Fe and Co too low in energy beside many of their compounds, so one that has been made can seem unstable, most of all where that element is among its competing phases. In our tests, the formation energies of CoSb, Co₂P, Zr₂Co, HfCo₂, FeGe, FeSi and Cr₃Si lay about 0.1 to 0.2 eV per atom above measured ones, but those of Pt's alloys with Cr or Fe (CrPt₃, FePt, FePt₃ and Fe₃Pt) lay about as far below."], "structure": {"cell": {"a": 3.341, "b": 14.22, "c": 9.043}, "sites": [["Zr", "2a", 0, 0, 0], ["Zr", "4d", 0, 0.1318, 0.3938], ["Zr", "4d", 0, 0.3112, 0.6108], ["Zr", "4d", 0, 0.3717, 0.2558], ["Co", "4d", 0, 0.2286, 0.9125], ["Pd", "2a", 0, 0, 0.6188], ["Pd", "2b", 0, 0.5, 0.7583]], "relaxed_in": "r²SCAN", "before_relaxation": {"source": "a calculated one from the Alexandria database", "space_group": "Imm2", "cell": {"a": 3.338, "b": 14.241, "c": 9.141}, "sites": [["Zr", "2a", 0, 0, 0], ["Zr", "4d", 0, 0.1291, 0.4091], ["Zr", "4d", 0, 0.3141, 0.6242], ["Zr", "4d", 0, 0.3664, 0.2654], ["Co", "4d", 0, 0.2309, 0.9284], ["Pd", "2a", 0, 0, 0.6389], ["Pd", "2b", 0, 0.5, 0.7605]]}}, "values": {"formation_energy_eV_per_atom": -0.294, "energy_above_hull_meV_per_atom": 89, "cohesive_energy_eV_per_atom": 5.52, "band_gap_eV": 0.0, "states_at_fermi_level_per_eV_per_atom": 0.9, "unenhanced_sommerfeld_coefficient_mJ_per_K2_per_mol_of_atoms": 2.13, "density_g_per_cm3": 7.49, "volume_Å3_per_atom": 19.53, "magnetic_order": "none", "dimensions_of_bonding": 3, "is_polar": true, "nearest_neighbours_Å": {"Zr–Co": 2.52, "Zr–Pd": 2.77}, "neighbours": {"Zr1": "3 Pd (2 at 2.87 and 1 at 3.45 Å, the nearest two 71° apart), 10 Zr (8 at 3.32 and 2 at 3.34 Å) and 2 Co at 3.35 Å", "Zr2": "2 Co at 2.60 Å, 3 Pd (1 at 2.77 and 2 at 2.79 Å) and 9 Zr at 3.16 to 3.75 Å", "Zr3": "3 Co (2 at 2.52 and 1 at 2.97 Å, the nearest two 83° apart), 1 Pd at 3.00 Å and 10 Zr at 3.16 to 3.36 Å", "Zr4": "2 Co at 2.61 Å, 2 Pd at 2.77 Å and 11 Zr at 3.32 to 3.68 Å", "Co": "8 Zr (6 at 2.52 to 2.61, 1 at 2.97 and 1 at 3.35 Å) and 2 Co at 3.34 Å", "Pd1": "7 Zr (6 at 2.77 and 1 at 3.45 Å) and 2 Pd at 3.34 Å", "Pd2": "8 Zr (4 at 2.79, 2 at 2.87 and 2 at 3.00 Å)"}, "lowest_mixture_of_other_formulas": [{"formula": "Zr2Pd", "space_group": "I4/mmm", "share_of_atoms": 0.545, "formation_energy_eV_per_atom": -0.49, "structure_is_from": "the Materials Project"}, {"formula": "ZrCo", "space_group": "Pm-3m", "share_of_atoms": 0.364, "formation_energy_eV_per_atom": -0.318, "structure_is_from": "the Materials Project"}, {"formula": "Zr", "share_of_atoms": 0.091}], "energy_above_that_mixture_meV_per_atom": 89}, "notes_on_the_results": {"notes": ["No lower state came from starting with parallel or opposed spins."]}, "run_times": {"relaxation_and_ground_state": ["The learned potential PET-OMat, first guess at the structure, which DFT may not use (11 atoms): 9 s on 4 vCPUs (AMD EPYC).", "r²SCAN single point, 4 runs (11 atoms): from 14 s (216 k-points, light settings) to 52 s (48 k-points, spin-polarised) on 4 vCPUs, summing to 1.9 min.", "r²SCAN single point, 8 runs (spin-polarised, light settings): from 11 s (11 atoms, 216 k-points) to 59 s (22 atoms, 144 k-points) on 16 vCPUs, summing to 3.9 min.", "r²SCAN relaxation (11 atoms, 192 k-points, 8 steps): 32 s on 16 vCPUs (Intel Xeon).", "r²SCAN single point with band energies (11 atoms, 216 k-points, bands at 205 k-points): 61 s on 16 vCPUs (Intel Xeon).", "Together these used 95 vCPU-minutes."]}}